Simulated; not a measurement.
{"formula": "VNi7", "space_group": "Fm-3m", "property": "electric field gradients and quadrupole couplings", "method": {"name": "r²SCAN", "program": "our DFT code", "known_error": "In our tests on 74 crystals, none a known magnet or with a U, 83 quadrupole couplings lay typically 10% from the measured ones, but small ones can be far off, and in four salts with nearly degenerate d orbitals Fe's Mössbauer splittings were mostly 1.6 to 3 times too large."}, "notes": ["The gradients are for atoms at rest. Vzz is the tensor's principal value of largest size. A coupling is the size of eQVzz/h, for the isotope's tabulated quadrupole moment Q (Stone, IAEA, INDC(NDS)-0833, 2021). A site's number counts its element's sites in the structure's order.", "The gradients are those of the magnetic state, whose order, uneven filling of the orbitals or slight distortion can give a site a gradient or an asymmetry that the structure's symmetry forbids. Where it makes a site's atoms differ, the largest is given. An NQR line leaves out the hyperfine field of that order, which would split it.", "The remaining notes are on the crystal's structure and ground state.", "r²SCAN can give a metal moments that are too large, or that the real one lacks, and can choose the wrong order."], "caution": "Some of these results are doubtful; see the notes after them.", "structure": {"cell": {"a": 7}, "sites": [["V", "4a", 0, 0, 0], ["Ni", "4b", 0.5, 0.5, 0.5], ["Ni", "24d", 0, 0.25, 0.25]], "relaxed_in": "r²SCAN", "starting_structure": "a calculated one from the Alexandria database"}, "values": {"sites": {"V": {"Vzz_1e21_V_per_m2": 0.0}, "Ni1": {"Vzz_1e21_V_per_m2": 0.0}, "Ni2": {"Vzz_1e21_V_per_m2": 3.0, "asymmetry": 0.09, "Vzz_axis": "along ⟨110⟩ (towards a neighbouring V)", "isotope": "61Ni", "quadrupole_coupling_size_MHz": 11.8, "highest_NQR_line_MHz": 5.89}}}, "ground_state": {"method": "r²SCAN", "program": "our DFT code", "energy_above_hull_meV_per_atom": 65, "magnetic_order": "ferrimagnetic"}, "notes_on_the_results": {"notes": ["By Löwdin's projections, Ni2's d orbitals hold 8.83 electrons, and dxy + dx²−y² − (dxz + dyz)/2 − dz² is +0.05, with z along the axis of Vzz. These counts move charge from anions to cations, so they compare only between sites with like neighbours, and to about 0.03 electron. A positive imbalance makes Vzz more positive, but uneven p orbitals, which aren't counted, often outweigh it.", "The gradient at Ni2 is less sure than the known error says. In our repeats of gradients over 0.3 × 10²¹ V/m² that passed our other checks, our DFT code's and VASP's sizes differed by over a quarter at 17 of 48 sites of Ni and 12 of 44 of Ir, against 4% of all others."]}, "run_times": {"this_property": ["Our DFT code, r²SCAN single point with electric field gradients (8 atoms, 17×17×17 k-mesh, spin-polarised): 28 s on 16 vCPUs (AMD EPYC).", "Our DFT code, r²SCAN single point with electric field gradients (8 atoms, 13×13×13 k-mesh, spin-polarised): 52 s on 4 vCPUs (AMD EPYC).", "Our DFT code, r²SCAN single point (8 atoms, 1,024 k-points, spin-polarised): 74 s on 4 vCPUs (Intel Xeon).", "Together these used 16 vCPU-minutes."]}}